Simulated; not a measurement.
{"subject": "Diffusion of one Rh adatom on Pd(100)", "series": ["Adatoms on Pd(100), in which the adatom changes", "Rh adatoms on metals' fcc (100) faces, in which the substrate's metal changes"], "substrate": "The cell has Pd₈₀ and one adatom, in 10.96 × 10.96 Å at 90°, and is 23.2 Å high. It was cut from the fcc crystal (a = 3.875 Å in PBEsol), with close-packed rows along x, and its lowest 32 atoms are held. The clean slab was relaxed in each semilocal method, also from one random shake, which found nothing lower by over 0.02 eV. No other reconstruction was tried, whatever the real face does.", "method": {"PBEsol": "Plane-wave PAW in the DFT code, with a cutoff of 420 eV (the middle of a smooth one), 3 × 3 k-points centred on Γ, Gaussian smearing of 0.15 eV extrapolated to zero, and a dipole correction. Spin is collinear, with a free moment. Each site and saddle is converged to 0.03 eV/Å on DFT's own forces, and each saddle's DFT curvature along its path is negative or nearly zero, unless a doubt says otherwise. Forces had an SCF tolerance of 1e-6 eV an atom, which is looser than the default. Each energy had the default, and the program's search for lower electronic states. In a magnetic slab that search keeps the order of the slab's moments.", "r²SCAN+rVV10": "Converged in the same way at its own lattice constant (+0.4%), with a cutoff of 450 eV. Its points began at PBEsol's, and it had no search of its own for other sites or paths.", "RPBE": "Converged in the same way at its own lattice constant (+2.7%), with a cutoff of 420 eV. Its points began at PBEsol's, and it had no search of its own for other sites or paths.", "search": "The learned potential PET-MAD-S v1.6.0, corrected to this case's 12 PBEsol points, proposed the structures. From 5 unlike places it found 1 site and traced 1 path between sites, and 2 exchanges with one surface atom, of which DFT followed the lowest if it came within about 0.6 eV of the hops. Every energy here is DFT's, but which sites a saddle joins, and the stability of each point in other directions, rest on that corrected potential.", "left_out": "The energies have no zero-point or thermal part, and no spin–orbit coupling. The cell is neutral, and the surface has no defects but those named."}, "known_errors": ["Against 87 measured barriers on flat faces, mostly of metals, r²SCAN+rVV10's median error is 26% (0.08 eV), more often too high than too low, which misses our mark of 20%. Between cases that share an adatom or a substrate and differ by over 0.1 eV, it has the right order in 169 of 186 pairs, with a mean error of 47% of the mean difference. The measurements have errors too, and those of different laboratories sometimes differ severalfold. On the 67 that all three have, the median errors are 25% in r²SCAN+rVV10, 26% in PBEsol and 19% in RPBE.", "Against 26 measured adsorption energies of metal atoms, nearly all on metals, r²SCAN+rVV10's median error is 26% (0.53 eV; always guessing the measured median gives 15%), and it binds too strongly in 21. That misses our mark of 10%.", "A harder search from other starts, begun on another potential, was made for 24 random cases of this sort. It changed none of 31 barriers by over 0.03 eV, and 2 more had a value in only one of the searches. Rearranged structures are only met by chance, and it met one over 0.1 eV below the usual search's lowest in 1 of those cases. In one its lowest site was 1.6 eV (20%) higher.", "In 15 random cases on flat metals, two more layers with a finer k-mesh and more vacuum changed barriers by a mean of 0.01 eV (2% of their mean size) and at most 0.03 eV, and adsorption energies by a mean of 0.04 eV (1% or less of their mean size) and at most 0.14 eV. In 1 case the larger cell gave no barrier. In one more the two cells' lowest sites were unlike structures, 2.8 eV apart.", "In 11 random cases on flat metals, a wider cell changed barriers by a mean of 0.01 eV (3% of their mean size) and at most 0.07 eV, and adsorption energies by a mean of 0.04 eV (1% of their mean size) and at most 0.11 eV. In one more the two cells' lowest sites were unlike structures, 1.1 eV apart."], "meanings": "An adsorption energy is from the clean slab and the free atom, and is negative where the atom binds. A barrier for hopping is the highest saddle on the lowest route that was found from the adatom's lowest site to a copy of it, less that site's energy. A structure counts as rearranged, and not as a site, if an atom of the slab has left its place, or if the adatom lies over 2 Å below where it would touch the slab from above (by covalent radii). In an exchange the adatom takes a surface atom's place, and that atom becomes the adatom. Its barrier also counts from the lowest site.", "doubts": ["Some of these results are doubtful; see the notes after them."], "energies_eV": {"barrier for hopping, in the easiest direction": {"PBEsol": 1.103, "r²SCAN+rVV10": 1.03, "RPBE": 0.926}, "barrier for exchange with a surface atom": {"PBEsol": 0.635, "r²SCAN+rVV10": 0.788, "RPBE": 0.613}, "adsorption energy": {"PBEsol": -5.046, "r²SCAN+rVV10": -4.392, "RPBE": -3.681}}, "agreement_between_methods": ["The barrier for hopping spans 0.177 eV among these 3 methods, or 17% of their mean size.", "The adsorption energy spans 1.365 eV among these 3 methods, or 31% of their mean size.", "Of the easiest hop and exchange, exchange is lower in PBEsol, r²SCAN+rVV10 and RPBE.", "They agree on the sign of each energy that more than one of them gives."], "rates_per_second": {"about": "At 25, 100, 250 and 400 °C, for crossing one copy of that saddle from the site that its barrier counts from, by transition-state theory with no tunnelling or recrossing. Every method takes PBEsol's prefactors, which treat the adatom alone, on a held slab, as a quantum harmonic oscillator. The prefactors haven't been checked against measurements, and an error of 0.1 eV in a barrier changes a rate 49-fold at 25 °C and 5.6-fold at 400 °C.", "hopping, in the easiest direction": {"prefactor": "3.3e12, 3.2e12, 3.2e12, 3.2e12 (from vibrations of 3.9, 3.9 and 4.8 THz at the site, and 4.3 and 5.2 THz across the saddle)", "PBEsol": "7.4e-7, 4.1e-3, 7.7e1, 1.8e4", "r²SCAN+rVV10": "1.3e-5, 4.0e-2, 3.9e2, 6.3e4", "RPBE": "7.2e-4, 1.0e0, 3.9e3, 3.8e5", "fastest_over_slowest": "9.8e2, 2.5e2, 51, 21"}, "exchange with a surface atom": {"prefactor": "3.3e12, 3.2e12, 3.2e12, 3.2e12 (assumed to be that for hopping in the easiest direction, so these rates may be tenfold off or more)", "PBEsol": "6.0e1, 8.6e3, 2.5e6, 5.7e7", "r²SCAN+rVV10": "1.6e-1, 7.4e1, 8.3e4, 4.1e6", "RPBE": "1.4e2, 1.7e4, 4.0e6, 8.3e7", "fastest_over_slowest": "9.1e2, 2.3e2, 49, 20"}}, "routes_in_PBEsol": {"barrier for hopping, in the easiest direction": "Routes of this height span the whole plane. On the corrected potential one of them has 1 move, of 2.7 Å, and advances by (0.0, 2.7) Å.", "barrier for exchange with a surface atom": "On the corrected potential the Pd atom that is pushed out ends 3.7 Å from where the adatom was."}, "sites_and_saddles_in_PBEsol": {"lowest site": {"place": "a fourfold hollow", "nearest_neighbours_A": "4 Pd at 2.51", "height_over_the_clean_slab's_outermost_atom_A": 1.54, "most_displaced_atom_of_the_slab": "Pd, by 0.08 Å", "adatom's_Bader_charge_e": 0.1, "adatom's_Hirshfeld_moment_muB": 1.03, "cell's_moment_muB": 3.52, "change_in_the_work_function_eV": -0.24, "atoms_around_the_adatom_A": "Rh 0.00 0.00 0.00; Pd -1.42 1.42 -1.51; Pd -1.42 -1.42 -1.51; Pd 1.42 -1.42 -1.51; Pd 1.42 1.42 -1.51; Pd 0.00 0.00 -3.41"}, "saddle of the hop": {"energy_over_the_lowest_site_eV": 1.103, "place": "a bridge", "nearest_neighbours_A": "2 Pd at 2.38", "height_over_the_clean_slab's_outermost_atom_A": 1.72, "most_displaced_atom_of_the_slab": "Pd, by 0.21 Å", "adatom's_Bader_charge_e": 0.11, "adatom's_Hirshfeld_moment_muB": 1.18, "cell's_moment_muB": 4.09, "change_in_the_work_function_eV": -0.28, "adatom's_rough_share_of_the_motion_along_the_path": 0.93, "atoms_around_the_adatom_A": "Rh 0.00 0.00 0.00; Pd -1.57 0.00 -1.78; Pd 1.57 0.00 -1.78; Pd -1.37 2.71 -1.66; Pd 1.38 2.71 -1.66; Pd -1.38 -2.71 -1.66; Pd 1.38 -2.71 -1.66; Pd 0.00 1.36 -3.58; Pd 0.00 -1.36 -3.58"}, "saddle of the exchange": {"energy_over_the_lowest_site_eV": 0.635, "nearest_neighbours_A": "1 Pd at 2.36, 2 Pd at 2.41, 1 Pd at 2.64, 1 Pd at 2.66", "height_over_the_clean_slab's_outermost_atom_A": 0.83, "most_displaced_atom_of_the_slab": "Pd, by 1.22 Å, with its neighbours 1 Rh at 2.36, 2 Pd at 2.47, 1 Pd at 2.69 Å", "adatom's_Bader_charge_e": 0.09, "adatom's_Hirshfeld_moment_muB": 0.61, "cell's_moment_muB": 2.17, "change_in_the_work_function_eV": 0.0, "adatom's_rough_share_of_the_motion_along_the_path": 0.41, "atoms_around_the_adatom_A": "Rh 0.00 0.00 0.00; Pd -1.67 -1.67 -0.15; Pd -1.08 2.00 -0.81; Pd 2.00 -1.08 -0.81; Pd 1.79 1.79 -0.75; Pd 0.39 0.39 -2.61; Pd -2.31 0.40 -2.62; Pd 0.40 -2.31 -2.62; Pd -3.90 -0.84 -0.82; Pd -0.84 -3.90 -0.82; Pd 0.42 3.15 -2.74; Pd 3.15 0.42 -2.74"}, "end of the exchange": {"nearest_neighbours_A": "1 Pd at 2.53, 1 Pd at 2.62, 1 Pd at 2.64, 2 Pd at 2.65, 2 Pd at 2.68, 1 Pd at 2.79, 1 Pd at 2.80", "height_over_the_clean_slab's_outermost_atom_A": -0.12, "most_displaced_atom_of_the_slab": "Pd, by 2.44 Å, with its neighbours 1 Rh at 2.53, 2 Pd at 2.59, 1 Pd at 2.63 Å", "place": "in the place of the atom that it pushed out", "adatom's_Bader_charge_e": 0.09, "adatom's_Hirshfeld_moment_muB": 0.0, "change_in_the_work_function_eV": -0.19, "atoms_around_the_adatom_A": "Rh 0.00 0.00 0.00; Pd -1.29 -1.29 1.75; Pd 1.35 1.35 -1.79; Pd -1.39 -1.38 -1.77; Pd -1.39 1.37 -1.80; Pd 1.37 -1.39 -1.80; Pd 2.67 -0.01 0.13; Pd -0.01 2.68 0.13; Pd 0.06 -2.79 0.12; Pd -2.79 0.06 0.12; Pd -0.02 -0.02 -3.72; Pd 2.73 2.73 0.13; Pd -2.75 2.75 0.13; Pd 2.75 -2.75 0.13; Pd -2.77 -2.77 0.15"}}, "clean_surface": {"work_function_eV": {"PBEsol": 5.24, "r²SCAN+rVV10": 5.14, "RPBE": 4.89}, "top_layer's_d_band_centre_from_the_Fermi_level_eV": {"PBEsol": {"Pd": -1.73}}, "largest_Hirshfeld_moment_of_an_atom_muB": {"PBEsol": 0.0, "r²SCAN+rVV10": 0.47, "RPBE": 0.32}}, "free_atom": {"moment_muB": {"PBEsol": 3.0, "r²SCAN+rVV10": 3.0, "RPBE": 3.0}}, "notes_on_the_results": {"doubts": ["The clean slab is magnetic in r²SCAN+rVV10 (up to 0.47 μB on an atom) and RPBE (up to 0.32 μB on an atom), but not in PBEsol. That magnetism may be an error of the functional, which its values then carry."]}, "run_times": ["r²SCAN+rVV10 relaxation of a bulk metal in the DFT code (1 atoms): 9 s on 8 vCPUs (AMD EPYC).", "r²SCAN+rVV10 relaxation of a clean slab (80 atoms): 1,175 s on 16 vCPUs (AMD EPYC).", "PBEsol relaxation of a bulk metal in the DFT code (1 atoms): 7 s on 8 vCPUs (AMD EPYC).", "PBEsol relaxation of a clean slab, 2 runs (80 atoms): 53 to 284 s each on 16 vCPUs (AMD EPYC).", "search for sites and paths on the learned potential PET-MAD-S v1.6.0 (81 atoms): 177 s on 8 vCPUs (AMD EPYC).", "PBEsol single points that steer the search in the DFT code, 3 runs (81 atoms): 14 to 23 s each on one H100.", "search for sites and paths on the learned potential PET-MAD-S v1.6.0, corrected to the DFT points so far, 2 runs (81 atoms): 240 to 245 s each on 8 vCPUs (AMD EPYC).", "PBEsol points that settle a minimum, and its search for lower states, in the DFT code, 2 runs (81 atoms): 42 to 43 s each on one H100.", "PBEsol points that settle a saddle, and its search for lower states, in the DFT code, 2 runs (81 atoms): 45 to 51 s each on one H100.", "PBEsol single point of a clean slab, with the search for lower states, in the DFT code (80 atoms): 264 s on 16 vCPUs (AMD EPYC).", "PBEsol states of a free atom in the DFT code (1 atoms): 15 s on 8 vCPUs (AMD EPYC).", "PBEsol single points for the adatom's vibrations in the DFT code, 2 runs (81 atoms): 31 to 45 s each on one H100.", "r²SCAN+rVV10 single point of a clean slab, with the search for lower states, in the DFT code (80 atoms): 378 s on 16 vCPUs (AMD EPYC).", "r²SCAN+rVV10 states of a free atom in the DFT code (1 atoms): 35 s on 8 vCPUs (AMD EPYC).", "r²SCAN+rVV10 points that settle a minimum, and its search for lower states, in the DFT code (81 atoms): 52 s on one H100.", "r²SCAN+rVV10 points that settle a saddle, and its search for lower states, in the DFT code, 2 runs (81 atoms): 57 to 134 s each on one H100.", "RPBE relaxation of a bulk metal in the DFT code (1 atoms): 12 s on 8 vCPUs (AMD EPYC).", "RPBE relaxation of a clean slab, 2 runs (80 atoms): 61 to 484 s each on 16 vCPUs (AMD EPYC).", "RPBE single point of a clean slab, with the search for lower states, in the DFT code (80 atoms): 442 s on 16 vCPUs (AMD EPYC).", "RPBE states of a free atom in the DFT code (1 atoms): 13 s on 8 vCPUs (AMD EPYC).", "RPBE points that settle a minimum, and its search for lower states, in the DFT code (81 atoms): 41 s on one H100.", "RPBE points that settle a saddle, and its search for lower states, in the DFT code, 2 runs (81 atoms): 46 to 73 s each on one H100."]}